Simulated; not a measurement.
{"property": "energy of a planar fault in a random alloy", "host": "Al", "host_structure": "fcc", "alloy": "Al(1−x)Ag(x) at x = 0.083", "fault": "intrinsic stacking fault on (1 1 1)", "series": ["The intrinsic stacking fault on (1 1 1) in fcc Al(1−x)Ag(x)", "The intrinsic stacking fault on (1 1 1) in fcc Al with a guest on a twelfth of the sites of Al"], "definition": "The energy is the excess over the same cell before it slips, for each unit of area. It's the mean over six planes, each slipped in turn, with no atoms changing places, and so with no segregation. The alloy is taken as random, in the host's structure, and needn't be stable so.", "method": "r²SCAN, with plane waves and PAW, in a leaning periodic cell of 72 atoms with no vacuum, and one fault in its 14 Å. The cell is a special quasirandom one of our own making, with as many guests in each plane, annealed so that their pairs, and the changes in those on slipping, are near a random alloy's. Its volume and atoms were relaxed. After each slip the atoms and the cell's height relaxed again. The plane waves faded out smoothly about a cutoff of 420 eV, with Gaussian smearing of 0.2 eV, and energies are taken to zero width. It was relaxed on 4×4×3 k-points, and its energy is on 9×9×6. The DFT code's search for lower electronic states ran on each final structure, on the coarser mesh, and included magnetic ones. PBEsol and RPBE repeated every slip as single points on r²SCAN's structures, at 330 and 330 eV. The structures were scaled by 1.005 for PBEsol and 1.018 for RPBE, which brings the pure host to that functional's own volume. There is no spin–orbit coupling, and no vibration or temperature. r²SCAN took 3 such cells, from different seeds, and the energy is their mean. The other methods took the first alone, and add r²SCAN's change from that to the mean. The details below are the first's.", "known_errors": "The changes from the pure host missed their check against six measured alloys, of Cu, Ag, Ni and Ge. All fell, as measured, but five fell too far, and the median error was 91% (19 mJ/m²). In Cu that can take the energy below zero, where the measured ones stay positive. The one semiconductor was GeSi, whose measured change is within its own error. Real alloys needn't be random. Denser k-meshes moved three metallic alloys' energies by about 2 mJ/m² or less, which is up to a third of a small one. Six pure metals in this short cell were within 3 mJ/m² of their own records, which is 16% for Ag. Dilute cells from different seeds can be alike, and then understate the error. ", "fault_energy_mJ_per_m2": {"r2SCAN": 182, "PBEsol": 155, "RPBE": 139}, "by_cell_r2SCAN_mJ_per_m2": [182, 182, 183], "by_slip_mJ_per_m2": {"r2SCAN": [179, 207, 178, 154, 188, 183], "PBEsol": [154, 174, 152, 134, 160, 155], "RPBE": [138, 157, 137, 118, 144, 139]}, "standard_deviation_of_single_slips_r2SCAN_mJ_per_m2": 17.0, "at_the_fault_r2SCAN": {"on_the_coarser_mesh_mJ_per_m2": 175, "bonds_across_a_plane": {"Ag–Ag": {"count": 0.3, "mean_ang": 2.936}, "Ag–Al": {"count": 5.3, "mean_ang": 2.889}, "Al–Al": {"count": 30.3, "mean_ang": 2.856}}}, "before_the_slip_r2SCAN": {"a_ang": 4.008, "a_over_the_host's": 1.0033, "bonds_in_the_cell": {"Ag–Ag": {"count": 2.0, "mean_ang": 2.891}, "Ag–Al": {"count": 68.0, "mean_ang": 2.841}, "Al–Al": {"count": 362.0, "mean_ang": 2.833}}, "cell_ang": [[8.503, -4.909, 0.0], [0.0, 9.818, 0.0], [0.0, 0.0, 13.885]], "atoms_ang": ["Al 1.421 0.814 1.151", "Al 2.847 3.262 1.157", "Al 4.254 0.814 1.156", "Al 5.670 3.269 1.165", "Al 7.090 0.810 1.156", "Al -0.007 8.173 1.159", "Al 1.421 5.718 1.157", "Al 2.820 -1.641 1.166", "Al 4.255 5.727 1.146", "Ag 5.671 -1.640 1.159", "Al 7.090 -4.094 1.151", "Al 0.020 3.267 1.158", "Al 2.836 1.621 3.464", "Al 4.246 4.087 3.459", "Al 5.675 1.637 3.467", "Al 7.096 4.089 3.461", "Al -0.012 6.533 3.475", "Al 1.424 -0.817 3.472", "Al 2.820 6.538 3.477", "Al 4.248 -0.826 3.465", "Ag 5.666 -3.308 3.521", "Al 7.085 -0.816 3.477", "Al 0.021 1.634 3.476", "Al 1.410 4.086 3.466", "Al -0.003 -0.001 5.783", "Al 1.399 2.462 5.789", "Al 2.837 0.000 5.788", "Ag 4.237 2.472 5.791", "Al 5.668 -0.002 5.767", "Al 7.088 2.469 5.773", "Al -0.006 4.907 5.779", "Al 1.420 7.376 5.781", "Al 2.811 4.924 5.784", "Al 4.245 -2.436 5.793", "Al 5.667 4.906 5.807", "Al 7.088 -2.451 5.791", "Al 1.400 0.819 8.086", "Al 2.833 3.290 8.099", "Al 4.250 0.810 8.106", "Al 5.675 3.295 8.113", "Ag 7.086 0.814 8.118", "Al -0.005 8.198 8.099", "Al 1.428 5.725 8.100", "Al 2.828 -1.635 8.094", "Al 4.251 5.740 8.100", "Al 5.658 -1.629 8.098", "Al 7.079 -4.084 8.098", "Al 0.004 3.272 8.097", "Ag 2.832 1.645 10.390", "Al 4.262 4.089 10.412", "Al 5.671 1.653 10.399", "Al 7.087 4.098 10.426", "Al 0.012 6.556 10.426", "Al 1.416 -0.827 10.413", "Al 2.835 6.547 10.411", "Al 4.244 -0.840 10.411", "Al 5.671 -3.277 10.415", "Al 7.086 -0.833 10.416", "Al -0.017 1.646 10.411", "Al 1.411 4.100 10.419", "Al -0.007 -0.004 12.730", "Al 1.412 2.454 12.734", "Al 2.823 -0.005 12.734", "Al 4.253 2.463 12.742", "Ag 5.680 0.017 12.675", "Al 7.087 2.452 12.726", "Al 0.020 4.904 12.724", "Al 1.434 7.366 12.734", "Al 2.844 4.916 12.730", "Al 4.256 -2.455 12.724", "Al 5.669 4.895 12.728", "Al 7.098 -2.467 12.731"]}, "run_times": ["r²SCAN relaxation of the perfect crystal, in the DFT code (1 atoms): 9 s on 8 vCPUs (AMD EPYC).", "r²SCAN relaxation and single point of the perfect alloy, in the DFT code, 3 runs (72 atoms): 451 to 638 s each on 16 vCPUs (AMD EPYC).", "r²SCAN relaxation and single point of the alloy, slipped on one plane, in the DFT code, 18 runs (72 atoms): 355 to 755 s each on 16 vCPUs (AMD EPYC).", "PBEsol search for the perfect crystal's volume, in the DFT code (1 atoms): 4 s on 8 vCPUs (AMD EPYC).", "PBEsol single points on r²SCAN's structures, in the DFT code, 7 runs (72 atoms): 130 to 144 s each on 16 vCPUs (AMD EPYC).", "RPBE search for the perfect crystal's volume, in the DFT code (1 atoms): 5 s on 8 vCPUs (AMD EPYC).", "RPBE single points on r²SCAN's structures, in the DFT code, 7 runs (72 atoms): 135 to 152 s each on 16 vCPUs (AMD EPYC)."]}